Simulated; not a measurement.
{"formula": "Ge2SeS", "space_group": "P2_1/m", "property": "core-level binding energy in X-ray photoemission", "of": {"line": "S 2p3/2"}, "method": {"name": "HSE06 without the valence electrons' spin–orbit coupling, with a core electron taken out of one atom in a supercell of 48 atoms, and the valence electrons relaxed (ΔSCF)", "program": "dft", "known_error": "In our tests without moments, this calculation in HSE06 missed 25 measured lines of B to Ti by 0.45 eV on average, mostly on the low side."}, "notes": ["The hole leaves the supercell charged. The DFT code adds 0.17 eV for its periodic images, with the electrons' permittivity of 11.4 to 12.4 that it gives in r²SCAN.", "Counted from the valence band's top, an energy tells as much of that top as of the atom's charge, and a spectrum that is counted from the Fermi level would lie higher.", "The energies are the calculation's own, with no measured line to set their scale. In the supercell, the DFT code's search for a lower state of the electrons was off. Satellites, vibrations and surfaces are left out.", "The remaining notes are on the crystal's structure and ground state.", "The gap in r²SCAN+rVV10 is typically 20 to 30% too narrow, by our tests."], "structure": {"cell": {"a": 4.499, "b": 3.708, "c": 10.725, "beta": 90.54}, "sites": [["Ge", "2e", 0.1103, 0.25, 0.3669], ["Ge", "2e", 0.3631, 0.25, 0.8847], ["Se", "2e", 0.5082, 0.25, 0.6536], ["S", "2e", 0.9856, 0.25, 0.1462]], "relaxed_in": "r²SCAN+rVV10", "starting_structure": "an ordered model of a disordered alloy, made by putting other elements into a structure from the Materials Project or the Crystallography Open Database and relaxing it with the learned potential PET-OMat"}, "values": {"binding_energy_from_the_valence_band_top_eV": 161.1, "counted_from": "the valence band's top"}, "ground_state": {"method": "r²SCAN+rVV10", "program": "dft", "energy_above_hull_meV_per_atom": 30, "magnetic_order": "none"}, "notes_on_the_results": {"notes": ["The same calculation in plain r²SCAN gives 163.35 eV. Part of that difference is the core's own, and alike in all of the element's crystals."]}, "run_times": {"this_property": ["HSE06 single point (8 atoms, 48 k-points): 18 s on 16 vCPUs (AMD EPYC).", "r²SCAN DFPT permittivity and Born charges with their ground state (8 atoms, 100 k-points, 480-point k-mesh for the density and further k-points of its own for the field's response): 68 s on 16 vCPUs (AMD EPYC).", "pydefect, image-charge correction: 2 s on 4 vCPUs (AMD EPYC).", "HSE06 ΔSCF core-level binding energy from a ground state and a spin-polarised core-hole run (48 atoms, 8 k-points): 35 min on 32 vCPUs (AMD EPYC).", "r²SCAN+rVV10 single point (8 atoms, 48 k-points): 6 s on 4 vCPUs (AMD EPYC).", "r²SCAN single point (8 atoms, 48 k-points): 7 s on 4 vCPUs (AMD EPYC).", "r²SCAN ΔSCF core-level binding energy from a ground state and a spin-polarised core-hole run (48 atoms, 8 k-points): 71 s on 16 vCPUs (AMD EPYC).", "Together these used 19 vCPU-hours."]}}